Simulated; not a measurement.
{"formula": "Ag6NiF8", "space_group": "R-3", "property": "relaxed structure and formation energy", "method": {"name": "r²SCAN+U (U = 2.4 eV on Ni)", "program": "dft", "known_error": "On oxides and halides with a U in our tests, it missed measured formation enthalpies by 0.03 eV per atom and volumes by 1% on average. Its competing phases and elements may have used any of our builds. Put on one zero, their energies agreed within 0.13 meV per atom in nine of ten, but about one magnetic run in fifty ended in another state."}, "notes": ["A learned potential took the relaxation's first steps, and DFT finished it. No distortion of lower symmetry was looked for, except any that an order of spins or orbitals brings, so the crystal may be unstable against one.", "The hull is built from a list of measured and predicted phases of these elements, in the same method. Most of those were relaxed by a learned potential and then loosely by DFT, which in a few left the potential's cell as it was.", "The energies of the metals with a U, and of O₂, F₂ and Cl₂, each have a shift that is fitted to measured formation enthalpies.", "In our tests on fluorides of Cr and Co, the method favoured the metal's higher valence by about 0.2 eV per metal atom, which bears on the energy above the hull.", "A label such as F1 counts that element's sites, in the structure's order.", "The formation energy is relative to fcc Ag, Ni's fitted energy and F₂'s fitted energy.", "Our list of phases has no other structure of this formula, so none was compared.", "In our tests on five chlorides and bromides, the gap in r²SCAN with a U was up to 1.5 eV too narrow. We have tested no fluoride, whose gap may be several eV too narrow.", "r²SCAN+U can choose the wrong magnetic order, or give one to a crystal that really has none."], "caution": "Some of these results are doubtful; see the notes after them.", "structure": {"cell": {"a": 7.078, "c": 14.103}, "sites": [["Ag", "18f", 0.0057, 0.4199, 0.0926], ["Ni", "3a", 0, 0, 0], ["F", "6c", 0, 0, 0.3473], ["F", "18f", 0.0272, 0.2435, 0.918]], "relaxed_in": "r²SCAN+U (U = 2.4 eV on Ni)", "before_relaxation": {"source": "a calculated one from the Alexandria database", "space_group": "R-3", "cell": {"a": 7.235, "c": 14.337}, "sites": [["Ag", "18f", 0.0044, 0.4209, 0.094], ["Ni", "3a", 0, 0, 0], ["F", "6c", 0, 0, 0.3552], ["F", "18f", 0.0353, 0.245, 0.9184]]}}, "values": {"formation_energy_eV_per_atom": -1.386, "energy_above_hull_meV_per_atom": 16, "band_gap_eV": 0.89, "gap_is_direct": false, "least_direct_gap_eV": 0.9, "density_g_per_cm3": 6.98, "volume_Å3_per_atom": 13.6, "magnetic_order": "ferromagnetic", "kind_of_order_is_decided_in_this_method": false, "net_moment_μB_per_formula_unit": 2.0, "dimensions_of_bonding": 3, "is_polar": false, "nearest_neighbours_Å": {"Ni–F": 2.0, "Ag–F": 2.37}, "neighbours": {"Ag": "7 F at 2.37 to 2.80 Å and 3 Ag (1 at 2.86 and 2 at 2.96 Å)", "Ni": "6 F at 2.00 Å [NiF₆ octahedron]", "F1": "6 Ag (3 at 2.37 and 3 at 2.63 Å)", "F2": "1 Ni at 2.00 Å and 5 Ag at 2.39 to 2.80 Å"}, "shortest_distances_of_other_pairs_Å": {"Ag–Ni": 3.23}, "lowest_mixture_of_other_formulas": [{"formula": "AgF", "space_group": "P6_3/mmc", "share_of_atoms": 0.667, "formation_energy_eV_per_atom": -1.169, "structure_is_from": "our own calculations"}, {"formula": "AgNiF3", "space_group": "I4/mcm", "share_of_atoms": 0.333, "formation_energy_eV_per_atom": -1.866, "structure_is_from": "our own calculations"}], "energy_above_that_mixture_meV_per_atom": 16}, "notes_on_the_results": {"notes": ["Another state ties with parallel spins, which are shown by convention.", "The lowest orders that were compared lie within 1 meV per magnetic atom of each other, so in this method the crystal would order only below about 10 K, if at all, unless other pairs of spins couple more strongly.", "Through its 7 F, Ag shares faces with 3 Ag and 1 Ni, edges with 7 Ag, and corners with 6 Ag and 2 Ni. Through its 6 F, Ni shares faces with 6 Ag, and corners with 12 Ag.", "The AgF in the mixture lies 20 meV per atom below a measured form, which is in space group Fm-3m (COD 9008598).", "The magnetic order is undecided, since the lowest states are too close to rank with confidence.", "Occupations of the d shells' natural orbitals, out of 1 for each spin, with U = 2.4 eV on Ni: Ni, majority 1.00 × 3, 0.99 × 2 and minority 1.00 × 3, 0.11 × 2.", "The band gap is indirect, from a point near k = (0.08, 0.04, 0.57) to Γ. At their nearest, the two edges' k-points lie 0.28 Å⁻¹ apart. Both edges of the gap belong to the majority spin. The least direct gap within one spin lies at Γ. Here k is in the reciprocal axes of the conventional cell."]}, "run_times": {"relaxation_and_ground_state": ["The learned potential PET-OMat, first guess at the structure, which DFT may not use (15 atoms): 8 s on 4 vCPUs (Intel Xeon).", "r²SCAN+U single point, 5 runs (15 atoms): from 9 s (80 k-points, light settings) to 17 s (96 k-points, spin-polarised, light settings) on 4 vCPUs (AMD EPYC), summing to 73 s.", "r²SCAN+U single point, 5 runs (spin-polarised): from 9 s (30 atoms, 49 k-points, light settings) to 25 s (30 atoms, 108 k-points) on 16 vCPUs (AMD EPYC), summing to 88 s.", "r²SCAN+U relaxation (15 atoms, 80 k-points, spin-polarised, 6 steps): 16 s on 16 vCPUs (AMD EPYC).", "r²SCAN+U single point with band energies, 2 runs (15 atoms, 6×6×6 k-mesh, spin-polarised): 10 s (bands at 18 k-points) and 26 s (bands at 113 k-points) on 16 vCPUs (AMD EPYC).", "Together these used 43 vCPU-minutes."]}}